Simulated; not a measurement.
{"formula": "K2Gd2Sb2Se9", "space_group": "C2/m", "property": "relaxed structure and formation energy", "method": {"name": "r²SCAN+rVV10", "program": "dft"}, "notes": ["A learned potential took the relaxation's first steps, and DFT finished it. No distortion of lower symmetry was looked for, except any that an order of spins or orbitals brings, so the crystal may be unstable against one.", "The values with spin–orbit coupling rest on a further run, with no atom moved and the spins started along c. All the others leave it out.", "The hull is built from a list of measured and predicted phases of these elements, in the same method. Most of those were relaxed by a learned potential and then loosely by DFT, which in a few left the potential's cell as it was.", "A label such as K1 counts that element's sites, in the structure's order.", "Our list of phases has no other structure of this formula, so none was compared.", "Without spin–orbit coupling, a narrow gap in r²SCAN+rVV10 of a compound of Sb, Te, Hg or Tl can be too wide as well as too narrow.", "r²SCAN+rVV10 can choose the wrong magnetic order, or give one to a crystal that really has none."], "structure": {"cell": {"a": 22.82, "b": 8.374, "c": 20.846, "beta": 123.08}, "sites": [["K", "8j", 0.113, 0.2503, 0.4425], ["K", "8j", 0.1711, 0.2477, 0.058], ["Gd", "8j", 0.0898, 0.2507, 0.7984], ["Gd", "8j", 0.2084, 0.2508, 0.2985], ["Sb", "4i", 0.0312, 0, 0.1081], ["Sb", "4i", 0.0757, 0, 0.6086], ["Sb", "4i", 0.4022, 0, 0.3648], ["Sb", "4i", 0.4611, 0, 0.8644], ["Se", "4g", 0, 0.2282, 0], ["Se", "4h", 0, 0.228, 0.5], ["Se", "4i", 0.0091, 0, 0.679], ["Se", "4i", 0.1082, 0, 0.9073], ["Se", "4i", 0.1675, 0, 0.178], ["Se", "4i", 0.1776, 0, 0.3739], ["Se", "4i", 0.1959, 0, 0.8756], ["Se", "4i", 0.1981, 0, 0.5906], ["Se", "4i", 0.2979, 0, 0.4123], ["Se", "4i", 0.3056, 0, 0.1234], ["Se", "4i", 0.3166, 0, 0.6213], ["Se", "4i", 0.3289, 0, 0.8188], ["Se", "4i", 0.3876, 0, 0.0851], ["Se", "4i", 0.4888, 0, 0.32], ["Se", "8j", 0.0528, 0.2574, 0.2214], ["Se", "8j", 0.1688, 0.2571, 0.7214]], "relaxed_in": "r²SCAN+rVV10", "before_relaxation": {"source": "a measured one from the Crystallography Open Database", "space_group": "C2/m", "cell": {"a": 22.878, "b": 8.406, "c": 20.97, "beta": 123.02}, "sites": [["K", "8j", 0.1134, 0.2471, 0.4436], ["K", "8j", 0.17, 0.2487, 0.0564], ["Gd", "8j", 0.0903, 0.2517, 0.797], ["Gd", "8j", 0.2066, 0.2505, 0.297], ["Sb", "4i", 0.0313, 0, 0.107], ["Sb", "4i", 0.076, 0, 0.6106], ["Sb", "4i", 0.4033, 0, 0.3682], ["Sb", "4i", 0.4608, 0, 0.8648], ["Se", "4g", 0, 0.2283, 0], ["Se", "4h", 0, 0.2311, 0.5], ["Se", "4i", 0.0089, 0, 0.6783], ["Se", "4i", 0.1112, 0, 0.9067], ["Se", "4i", 0.1666, 0, 0.1773], ["Se", "4i", 0.1752, 0, 0.3723], ["Se", "4i", 0.1965, 0, 0.8729], ["Se", "4i", 0.201, 0, 0.5901], ["Se", "4i", 0.2946, 0, 0.4097], ["Se", "4i", 0.3045, 0, 0.1247], ["Se", "4i", 0.3194, 0, 0.6242], ["Se", "4i", 0.3292, 0, 0.8187], ["Se", "4i", 0.3858, 0, 0.0872], ["Se", "4i", 0.4879, 0, 0.3203], ["Se", "8j", 0.0513, 0.2585, 0.2206], ["Se", "8j", 0.1694, 0.2572, 0.7206]]}}, "values": {"formation_energy_eV_per_atom": -1.2, "energy_above_hull_meV_per_atom": 0, "cohesive_energy_eV_per_atom": 3.89, "band_gap_eV": 1.14, "gap_is_direct": false, "least_direct_gap_eV": 1.24, "density_g_per_cm3": 5.36, "volume_Å3_per_atom": 27.82, "magnetic_order": "ferrimagnetic", "kind_of_order_is_decided_in_this_method": true, "net_moment_μB_per_formula_unit": 0.0, "formation_energy_with_spin_orbit_eV_per_atom": -1.196, "band_gap_with_spin_orbit_eV": 1.1, "dimensions_of_bonding": 3, "is_polar": false, "nearest_neighbours_Å": {"Se–Se": 2.4, "Sb–Se": 2.61, "Gd–Se": 2.91, "K–Se": 3.28}, "neighbours": {"K1 and K2": "7 Se at 3.28 to 3.40 Å [1 more Se at 4.02 to 4.03 Å]", "Gd1 and Gd2": "8 Se at 2.91 to 3.05 Å", "Sb1 and Sb2": "6 Se at 2.62 to 3.04 Å", "Sb3 and Sb4": "6 Se (3 at 2.61 to 2.62 and 3 at 3.01 to 3.35 Å)", "Se1 and Se2": "4 Sb (2 at 2.74 and 2 at 3.35 Å, the nearest two 91 to 92° apart) and 2 K at 3.39 to 3.40 Å", "Se3, Se5, Se12 and Se14": "1 Sb at 2.61 to 2.63 Å, 2 Gd at 2.96 to 3.01 Å and 2 K at 3.28 to 3.32 Å", "Se4, Se8, Se9 and Se13": "1 Se at 2.40 to 2.43 Å, 2 Gd at 2.95 to 3.03 Å, 1 Sb at 3.01 to 3.04 Å and 2 K at 3.29 to 3.36 Å", "Se6, Se7, Se10 and Se11": "1 Se at 2.40 to 2.43 Å, 2 Gd at 2.91 to 2.93 Å and 2 K at 3.30 to 3.32 Å", "Se15 and Se16": "2 Sb (1 at 2.61 and 1 at 3.03 to 3.04 Å) and 2 Gd at 3.00 to 3.05 Å"}, "shortest_distances_of_other_pairs_Å": {"Sb–Sb": 3.92}, "lowest_mixture_of_other_formulas": [{"formula": "KGdSe4", "space_group": "P4/nbm", "share_of_atoms": 0.4, "formation_energy_eV_per_atom": -1.356, "structure_is_by_analogy": true}, {"formula": "Sb2Se3", "space_group": "Pnma", "share_of_atoms": 0.333, "formation_energy_eV_per_atom": -0.289, "structure_is_from": "the Materials Project"}, {"formula": "KGdSe2", "space_group": "R-3m", "share_of_atoms": 0.267, "formation_energy_eV_per_atom": -2.023, "structure_is_by_analogy": true}], "energy_above_that_mixture_meV_per_atom": -22}, "measured": ["Measured at an unlisted temperature: a = 22.878 Å, b = 8.406 Å, c = 20.970 Å and β = 123.02° (Choi et al., Journal of Solid State Chemistry 147, 309, 1999; COD 1520973). The relaxed volume is 1.3% smaller. In the measured cell, the relaxed fractional coordinates put every atom within 0.08 Å of its measured place.", "Measured: volume 28.18 Å³/atom (diffraction)."], "notes_on_the_results": {"notes": ["Through its 8 Se, each Gd shares faces with 2 Gd, edges with 4 Sb, and corners with 2 Gd. Through its 6 Se, each Sb shares edges with 4 Gd and 3 Sb, and corners with 2 Sb (Sb–Se–Sb 178 to 179°). That count leaves out K.", "The formation energy is relative to bcc K, ferromagnetic hcp Gd, rhombohedral Sb and trigonal Se.", "The relaxed crystal is itself among the listed phases, one from the Materials Project, and the Materials Project or the COD lists a sample in its space group.", "Its opposed Gd moments are equal, as in an antiferromagnet, and it counts as ferrimagnetic only because no symmetry relates their sites.", "The band gap runs from the top of the valence bands at a point near k = (0.03, 0.26, 0.04) in the spin of the negative moments to the bottom of the conduction bands at the zone-boundary point k = (1, 0, 0) in the other. The least direct gap within one spin lies at Γ. Here k is in the reciprocal axes of the conventional cell."], "on_the_method": {"known_error": "On compounds with a large volume per atom in our tests, it missed measured formation enthalpies by 0.06 eV per atom and volumes by 1.7% on average. Its competing phases and elements may have used any of our builds. Put on one zero, their energies agreed within 0.13 meV per atom in nine of ten, but about one magnetic run in fifty ended in another state."}}, "run_times": {"relaxation_and_ground_state": ["The learned potential PET-OMat, first guess at the structure, which DFT may not use (60 atoms): 10 s on 4 vCPUs (AMD EPYC).", "r²SCAN+rVV10 single point, 12 runs (spin-polarised): from 4 s (60 atoms, 5 k-points, light settings) to 10 s (120 atoms, 18 k-points) on one H100 GPU, summing to 68 s.", "r²SCAN+rVV10 single point, 19 runs (60 atoms, spin-polarised, light settings): from 62 s to 2.9 min (both of those: 5 k-points) on 4 vCPUs, summing to 33 min.", "r²SCAN+rVV10 single point, 33 runs (spin-polarised): from 21 s (60 atoms, 5 k-points, light settings) to 3.5 min (120 atoms, 18 k-points) on 16 vCPUs, summing to 29 min.", "r²SCAN+rVV10 relaxation (60 atoms, 12 k-points, spin-polarised, 8 steps): 10 s on one H100 GPU.", "r²SCAN+rVV10 single point with band energies, 2 runs (60 atoms, 36 k-points, spin-polarised): 2.6 min (bands at 47 k-points) and 3.8 min (bands at 27 k-points) on 16 vCPUs.", "r²SCAN+rVV10 single point with band energies, 2 runs (60 atoms, spin-polarised): 5 s (5 k-points, bands at 12 k-points) and 10 s (36 k-points, bands at 30 k-points) on one H100 GPU.", "r²SCAN+rVV10+SOC single point with band energies (60 atoms, 5 k-points, bands at 12 k-points): 4.2 min on 16 vCPUs (AMD EPYC).", "Together these used 13 vCPU-hours and 94 s of an H100."]}}